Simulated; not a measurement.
{"material": "amorphous SiO₂/largely crystalline HfO₂ with an oxide layer of 50% Sn and 50% Ti, at 10.9×10¹⁴ cations/cm²", "family": "thinner and thicker dipole layers between amorphous silica and largely crystalline hafnia", "design": {"dopant": "Ti", "codopant": "Sn", "share": 50, "cations": 12}, "added_cations_1e14_per_cm2": {"Sn": 5.44, "Ti": 5.44}, "method": "Learned potentials made this structure. NEP89 quenched the two films, and PET-MAD relaxed them, and then, with every mass set to 25 u, melted the middle of the stack at 5000 K, held it at 3200 K for 4.5 ps, cooled it to 1400 K in 9 ps and then to 100 K, and relaxed it. r²SCAN at 500 eV (PAW, Γ point, dipole correction) then relaxed it for up to 12 steps, towards 0.12 eV/Å. Atoms tagged 0 stayed where the potentials put them, and those tagged 2 moved as one body. The undoped stacks' and crystalline oxides' values were calculated beforehand in the DFT code, with the same PAW files. A threshold shift is the vacuum step of a blank, which is the same stack with a layer of HfO₂, less this stack's. The blank's layer has as many cations as this one. What HSE06 adds to the blank is taken from a blank with eight. No cell was tested for whether bonds still join the silica to the hafnia.", "check_against_measurements": "At this dose the method failed its check. With La, Al and Y, mean shifts from the blank were 0.37 V off, where predicting no shift gives 0.29, though the three came out in the measured order. From the stack with no layer, which wasn't the check's zero, they were 0.20 V off. The measured values were interpolated or scaled from other doses, and the other elements and quantities are unchecked at this one. No measured shift was compared for Sn. Measured with Ti alone, in other stacks: about +0.25 V for 1 nm of its oxide (Maeng et al., Applied Physics Letters 96, 082905, 2010).", "limits": "There is no silicon channel, gate metal or fixed charge, and the layer was put at the interface by hand. The potentials have no explicit long-range electrostatics. PET-MAD's energies favour large dipoles more than r²SCAN's do, so it probably exaggerates differences between layers. The slab's free faces can set its gap. The melt's height is fixed by an assumed volume for each oxide, which the added thickness mostly repeats.", "note": "This is one small glass. Its step scatters from glass to glass by 0.6 to 1.2 V, depending on the layer, so only the mean of many is a prediction. A state's shares are as the DFT code divides it among the atoms, and another division would give other shares.", "zero_of_the_shifts": "The blank only adds HfO₂ to HfO₂, which should shift nothing, yet its vacuum step lies 0.41 ± 0.05 V from that of the stack with no layer, for an unknown cause. So the zero of these shifts is unsure by about that much, and those from the blank were mostly more negative than the measured ones. This layer's mean shift is negative from the blank and positive from the stack with no layer, so the calculation doesn't show which way it moves a threshold.", "threshold_shift_of_all_cells_V": {"mean": -0.137, "standard_error": 0.065, "cells": 120, "mean_from_the_stack_with_no_layer": 0.294}, "r2SCAN": {"vacuum_step_hafnia_less_silica_eV": -3.008, "slab_gap_eV": 1.855, "highest_filled_state_shares": {"O": 0.97, "Si": 0.01, "Hf": 0.0, "Sn": 0.02, "Ti": 0.0}, "lowest_empty_state_shares": {"O": 0.21, "Si": 0.0, "Hf": 0.06, "Sn": 0.0, "Ti": 0.74}, "threshold_shift_V": 1.025, "largest_force_left_eV_per_angstrom": 0.105, "dopants": {"Sn": {"effective_coordination_number": 5.12, "oxygen_bond_angstrom": 2.036, "share_of_its_oxygens_on_Si": 0.44, "share_of_its_oxygens_on_Hf": 0.33}, "Ti": {"effective_coordination_number": 4.31, "oxygen_bond_angstrom": 1.867, "share_of_its_oxygens_on_Si": 0.23, "share_of_its_oxygens_on_Hf": 0.58}}, "Si_O_Si_bridges": 40, "oxygens_on_one_Si": 16, "O_O_bonds": 0}, "structure_from_the_learned_potentials": {"cell_angstrom": [10.5, 10.5, 31.0], "elements": "O Si O O O O O O O O O O O Si Si Si O O Si Si O O O O Si Si O Si Si O Si O Si O O O O Si O Si Si O O O Si O O O O O Si O O O O O O O Si O Si O Si O O Si Si Si Si O O O Hf O O Hf Hf O O O O O O O O O O O O Hf O O O Hf O Hf O O O O O O Hf O Hf O O Hf Hf Hf O O Hf O O O Hf Hf O O O O Hf O Hf Hf O Hf O Hf O Hf O O Hf Hf O O O Hf O O O Hf O O Sn O O Sn Ti Sn O Ti Sn Sn Ti Sn O O O O Ti O Ti O O O Ti O O O O O O O O O O O", "tags": "011001110001000011001101111100011001001110000010100101100001111000110011111211222221112122211112112122211122112122221122112121221122211222111212111111111111111111111111111111111111", "positions_angstrom": [[9.02, 7.674, 6.36], [7.859, 8.179, 12.332], [3.663, 7.684, 10.932], [6.569, 7.898, 8.97], [5.704, 0.952, 8.011], [0.169, 10.207, 12.548], [5.621, 5.984, 10.591], [2.863, 1.702, 9.864], [7.184, 9.766, 6.422], [5.627, 4.313, 5.794], [6.888, 3.154, 7.678], [0.978, 2.752, 11.272], [9.786, 10.264, 6.319], [10.114, 6.482, 6.698], [3.222, 9.884, 6.64], [6.782, 3.162, 6.05], [7.952, 9.523, 13.206], [8.74, 3.328, 16.435], [4.653, 4.762, 7.059], [9.652, 3.538, 6.334], [2.457, 4.553, 13.543], [8.966, 7.068, 12.753], [3.261, 10.345, 8.192], [6.102, 2.405, 10.068], [4.977, 6.977, 11.686], [2.304, 6.879, 10.33], [1.852, 9.898, 10.523], [3.402, 6.354, 16.728], [9.175, 4.836, 8.956], [6.327, 1.685, 5.56], [5.993, 0.391, 6.487], [6.869, 10.39, 10.242], [1.714, 10.142, 12.145], [0.166, 2.249, 6.193], [3.303, 5.57, 6.635], [6.362, 4.868, 17.294], [5.41, 5.811, 8.025], [2.508, 6.942, 7.052], [6.156, 1.393, 12.544], [6.169, 1.387, 14.202], [7.584, 9.048, 9.591], [2.224, 7.022, 8.644], [3.272, 8.268, 6.559], [9.987, 6.098, 8.29], [8.67, 9.215, 6.85], [1.891, 0.118, 6.018], [8.354, 8.38, 10.81], [4.352, 3.371, 7.896], [9.678, 8.502, 15.795], [10.084, 5.055, 5.887], [0.534, 0.724, 6.722], [9.768, 4.516, 10.357], [1.067, 7.062, 6.34], [5.383, 8.658, 19.988], [3.509, 4.777, 16.263], [8.748, 9.251, 8.472], [8.274, 3.358, 5.478], [9.363, 3.619, 7.917], [5.638, 2.512, 8.484], [2.56, 1.074, 12.417], [6.86, 1.327, 11.06], [2.617, 5.358, 10.835], [0.044, 6.62, 12.522], [4.597, 10.316, 5.92], [0.81, 0.624, 8.351], [6.348, 6.304, 9.225], [2.492, 2.315, 11.324], [3.319, 4.809, 12.204], [2.168, 0.381, 9.241], [7.698, 5.417, 9.22], [4.847, 7.038, 16.353], [0.882, 7.152, 11.166], [8.844, 8.702, 17.506], [0.168, 0.761, 21.106], [7.176, 8.949, 21.872], [1.969, 0.72, 25.089], [1.871, 10.081, 21.384], [1.632, 6.336, 20.327], [3.718, 7.119, 25.521], [3.718, 9.926, 25.462], [7.217, 9.928, 25.469], [7.22, 1.869, 25.52], [3.719, 4.676, 25.467], [0.111, 4.015, 18.513], [7.209, 3.467, 21.81], [3.799, 6.033, 21.582], [8.959, 4.723, 23.513], [2.268, 3.317, 19.972], [8.968, 7.444, 23.705], [8.968, 0.722, 25.092], [5.467, 9.971, 23.508], [2.398, 10.051, 16.239], [7.346, 7.397, 18.208], [5.34, 10.097, 21.345], [0.228, 8.755, 21.787], [1.969, 5.971, 25.094], [2.142, 8.805, 19.857], [7.124, 6.075, 21.811], [8.958, 9.972, 23.507], [10.246, 0.948, 16.529], [7.216, 4.678, 25.475], [5.468, 4.722, 23.512], [5.47, 0.721, 25.093], [0.872, 7.205, 13.776], [5.481, 4.815, 21.384], [3.69, 8.845, 21.892], [3.718, 1.867, 25.519], [0.219, 3.307, 23.993], [0.385, 2.441, 19.651], [2.152, 4.709, 21.408], [1.966, 4.718, 23.511], [5.636, 0.983, 19.919], [3.72, 8.556, 23.99], [1.969, 2.192, 23.702], [5.469, 7.444, 23.708], [1.966, 9.967, 23.506], [3.663, 7.418, 20.169], [0.265, 7.728, 19.757], [0.216, 9.926, 25.459], [0.22, 7.119, 25.519], [5.101, 0.236, 14.618], [8.827, 9.001, 19.878], [0.219, 8.556, 23.989], [10.121, 2.313, 13.713], [7.219, 3.312, 23.996], [8.773, 4.867, 21.419], [7.22, 7.12, 25.522], [3.719, 3.308, 23.993], [7.882, 0.915, 21.186], [9.063, 4.894, 17.774], [0.22, 1.867, 25.518], [8.967, 5.973, 25.096], [5.471, 2.194, 23.707], [9.045, 1.777, 18.87], [7.272, 7.542, 20.384], [5.47, 5.972, 25.097], [8.969, 2.196, 23.705], [0.218, 4.677, 25.464], [6.775, 2.254, 17.75], [7.193, 2.34, 19.821], [3.805, 3.569, 21.954], [1.969, 7.441, 23.704], [0.151, 3.795, 21.576], [7.218, 8.561, 23.993], [2.538, 2.09, 15.079], [6.227, 7.819, 12.306], [0.252, 6.852, 15.583], [10.463, 5.019, 12.878], [8.099, 3.886, 13.107], [9.306, 4.096, 14.641], [5.491, 3.189, 16.834], [3.153, 0.274, 14.54], [5.398, 3.504, 19.85], [5.775, 6.441, 17.843], [9.096, 0.617, 13.313], [9.689, 3.374, 11.89], [8.518, 1.457, 17.005], [3.88, 2.136, 19.602], [3.465, 0.79, 21.083], [7.799, 10.319, 17.234], [9.01, 5.797, 15.796], [3.709, 3.302, 11.745], [2.298, 3.847, 15.153], [0.664, 4.537, 15.581], [1.118, 0.085, 17.334], [8.141, 4.276, 19.555], [2.578, 9.341, 13.275], [4.09, 2.407, 17.643], [9.058, 10.137, 21.412], [9.985, 6.771, 18.071], [9.243, 6.608, 20.62], [4.396, 5.897, 12.748], [1.677, 1.16, 18.757], [8.469, 1.6, 11.466], [5.688, 6.231, 19.804], [5.669, 2.712, 15.077], [0.214, 9.242, 18.237], [2.01, 7.049, 16.442], [3.717, 6.436, 18.365], [7.721, 1.193, 14.759]]}, "structure_after_r2SCAN": {"cell_angstrom": [10.5, 10.5, 31.0], "elements": "O Si O O O O O O O O O O O Si Si Si O O Si Si O O O O Si Si O Si Si O Si O Si O O O O Si O Si Si O O O Si O O O O O Si O O O O O O O Si O Si O Si O O Si Si Si Si O O O Hf O O Hf Hf O O O O O O O O O O O O Hf O O O Hf O Hf O O O O O O Hf O Hf O O Hf Hf Hf O O Hf O O O Hf Hf O O O O Hf O Hf Hf O Hf O Hf O Hf O O Hf Hf O O O Hf O O O Hf O O Sn O O Sn Ti Sn O Ti Sn Sn Ti Sn O O O O Ti O Ti O O O Ti O O O O O O O O O O O", "tags": "011001110001000011001101111100011001001110000010100101100001111000110011111211222221112122211112112122211122112122221122112121221122211222111212111111111111111111111111111111111111", "positions_angstrom": [[9.02, 7.674, 6.36], [7.801, 8.127, 12.316], [3.607, 7.63, 10.95], [6.569, 7.898, 8.97], [5.704, 0.952, 8.011], [0.159, 10.164, 12.513], [5.615, 5.978, 10.59], [2.874, 1.685, 9.877], [7.184, 9.766, 6.422], [5.627, 4.313, 5.794], [6.888, 3.154, 7.678], [0.964, 2.654, 11.306], [9.786, 10.264, 6.319], [10.114, 6.482, 6.698], [3.222, 9.884, 6.64], [6.782, 3.162, 6.05], [7.927, 9.457, 13.221], [8.61, 3.227, 16.291], [4.653, 4.762, 7.059], [9.652, 3.538, 6.334], [2.336, 4.526, 13.488], [8.876, 6.972, 12.693], [3.261, 10.345, 8.192], [6.098, 2.409, 10.065], [4.93, 6.933, 11.688], [2.269, 6.826, 10.31], [1.839, 9.859, 10.488], [3.286, 6.233, 16.512], [9.175, 4.836, 8.956], [6.327, 1.685, 5.56], [5.993, 0.391, 6.487], [6.821, 10.364, 10.191], [1.701, 10.061, 12.104], [0.166, 2.249, 6.193], [3.303, 5.57, 6.635], [6.241, 4.688, 17.09], [5.41, 5.811, 8.025], [2.508, 6.942, 7.052], [6.124, 1.293, 12.474], [6.085, 1.299, 14.108], [7.577, 9.042, 9.573], [2.224, 7.022, 8.644], [3.272, 8.268, 6.559], [9.987, 6.098, 8.29], [8.67, 9.215, 6.85], [1.891, 0.118, 6.018], [8.327, 8.4, 10.82], [4.352, 3.371, 7.896], [9.625, 8.443, 15.654], [10.084, 5.055, 5.887], [0.534, 0.724, 6.722], [9.806, 4.477, 10.334], [1.067, 7.062, 6.34], [5.267, 8.444, 19.712], [3.356, 4.628, 16.138], [8.748, 9.251, 8.472], [8.274, 3.358, 5.478], [9.363, 3.619, 7.917], [5.638, 2.512, 8.484], [2.578, 0.98, 12.398], [6.838, 1.285, 10.999], [2.599, 5.297, 10.803], [-0.04, 6.538, 12.466], [4.597, 10.316, 5.92], [0.81, 0.624, 8.351], [6.348, 6.304, 9.225], [2.487, 2.252, 11.342], [3.272, 4.764, 12.189], [2.168, 0.381, 9.241], [7.698, 5.417, 9.22], [4.747, 6.862, 16.106], [0.824, 7.057, 11.125], [8.699, 8.563, 17.311], [-0.047, 0.533, 20.89], [7.022, 8.667, 21.622], [1.814, 0.478, 24.803], [1.714, 9.889, 21.093], [1.514, 6.14, 20.082], [3.563, 6.877, 25.235], [3.563, 9.684, 25.176], [7.062, 9.686, 25.183], [7.065, 1.628, 25.234], [3.564, 4.435, 25.181], [-0.153, 3.881, 18.416], [7.047, 3.201, 21.536], [3.67, 5.793, 21.312], [8.804, 4.481, 23.227], [2.103, 3.145, 19.675], [8.813, 7.203, 23.42], [8.813, 0.481, 24.806], [5.312, 9.729, 23.222], [2.325, 9.948, 16.143], [7.294, 7.119, 17.978], [5.237, 9.889, 21.05], [0.081, 8.521, 21.51], [1.814, 5.729, 24.808], [2.015, 8.602, 19.596], [7.002, 5.816, 21.568], [8.803, 9.73, 23.222], [10.108, 0.823, 16.348], [7.062, 4.437, 25.189], [5.313, 4.481, 23.226], [5.315, 0.48, 24.807], [0.771, 7.127, 13.722], [5.339, 4.571, 21.093], [3.558, 8.637, 21.614], [3.564, 1.625, 25.233], [0.064, 3.066, 23.708], [0.177, 2.258, 19.441], [2.013, 4.498, 21.13], [1.811, 4.477, 23.225], [5.419, 0.759, 19.6], [3.566, 8.315, 23.705], [1.814, 1.95, 23.416], [5.314, 7.202, 23.422], [1.811, 9.726, 23.22], [3.533, 7.231, 19.945], [0.15, 7.514, 19.503], [0.062, 9.685, 25.173], [0.065, 6.877, 25.233], [5.043, 0.142, 14.561], [8.661, 8.76, 19.643], [0.064, 8.314, 23.704], [10.028, 2.256, 13.674], [7.064, 3.071, 23.71], [8.616, 4.612, 21.129], [7.065, 6.879, 25.236], [3.564, 3.066, 23.707], [7.576, 0.597, 20.935], [8.836, 4.788, 17.587], [0.066, 1.626, 25.232], [8.812, 5.731, 24.811], [5.316, 1.953, 23.422], [8.864, 1.585, 18.693], [7.147, 7.278, 20.148], [5.315, 5.73, 24.812], [8.814, 1.954, 23.42], [0.063, 4.435, 25.179], [6.615, 2.065, 17.482], [7.006, 2.09, 19.543], [3.65, 3.332, 21.667], [1.814, 7.2, 23.418], [-0.003, 3.53, 21.329], [7.063, 8.32, 23.708], [2.394, 1.99, 14.977], [6.171, 7.792, 12.315], [0.12, 6.721, 15.513], [10.348, 4.936, 12.849], [7.991, 3.765, 12.941], [9.139, 4.053, 14.497], [5.307, 3.04, 16.652], [3.097, 0.196, 14.464], [5.194, 3.283, 19.547], [5.66, 6.272, 17.598], [9.068, 0.544, 13.235], [9.653, 3.28, 11.814], [8.345, 1.297, 16.706], [3.668, 1.909, 19.332], [3.318, 0.584, 20.862], [7.646, 10.165, 17.058], [8.792, 5.732, 15.622], [3.683, 3.249, 11.79], [2.105, 3.743, 15.05], [0.489, 4.493, 15.529], [0.962, -0.086, 17.155], [7.872, 4.063, 19.317], [2.534, 9.236, 13.233], [3.91, 2.175, 17.39], [8.879, 9.915, 21.153], [9.941, 6.615, 17.773], [9.11, 6.329, 20.29], [4.354, 5.837, 12.742], [1.528, 0.935, 18.627], [8.457, 1.504, 11.406], [5.571, 6.006, 19.559], [5.542, 2.648, 14.892], [0.05, 9.104, 18.093], [1.923, 6.98, 16.284], [3.63, 6.304, 18.137], [7.634, 1.13, 14.707]]}, "run_times": ["melt and quench of 2 cells with the learned potential PET-MAD, 64 runs (180 atoms): 2,502 to 6,397 s each on 4 vCPUs (AMD EPYC, Intel Xeon).", "r²SCAN relaxation, 127 runs (180 atoms): 124 to 801 s each on 16 vCPUs (AMD EPYC, Intel Xeon).", "HSE06 single point, 4 runs (180 atoms): 538 to 1,555 s each on 16 vCPUs (AMD EPYC, Intel Xeon)."]}